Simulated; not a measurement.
{"formula": "U(PO4)Cl", "space_group": "Cmcm", "property": "refractive index and optical absorption", "method": {"name": "r²SCAN+U by independent particles, moved to HSE06's gap, without excitons, local fields, phonons or spin–orbit coupling", "program": "dft", "known_error": "We have no test on magnets, and in our tests on 54 other crystals with direct gaps over 1.2 eV, it missed the refractive index measured below the gap by 3% on average."}, "notes": ["Spin–orbit coupling, which is left out, splits a partly filled f shell, and may change the gap and this spectrum markedly.", "The onsets share the error of HSE06's gap. We have no test on such magnets, and in our tests on four magnetic dioxides of actinides HSE06 missed the measured gap by 0.3 eV on average.", "The remaining notes are on the crystal's structure and ground state.", "The ground state's moments on uranium are the spins alone, without the orbital moments that spin–orbit coupling brings. The real moments on uranium, and their order, may be quite different, or they may vanish.", "An order of f orbitals can distort a crystal far more here than it really does.", "In our tests on UO₂, CeO₂ and CeF₃, the gap in r²SCAN+U was about 1 to 3 eV too narrow (against the measured gaps in Chen and Kaltsoyannis, J. Phys. Chem. C 126, 11426, 2022; Lukens et al., Chemical Science, 2023; and Itoh et al., Journal of Luminescence, 2009).", "With spin–orbit coupling a gap in r²SCAN+U is usually too narrow, so it needn't be nearer the real one than the gap without.", "r²SCAN+U can choose the wrong magnetic order, or give one to a crystal that really has none."], "caution": "Some of these results are doubtful; see the notes after them.", "values": {"refractive_index_at_long_wavelengths": 1.84, "electronic_permittivity": 3.4, "refractive_index_at_589_nm": 1.88, "refractive_index_at_589_nm_by_polarisation": {"along a": 1.97, "along b": 1.86, "along c": 1.81}, "birefringence_at_long_wavelengths": 0.145, "birefringence_at_589_nm": 0.166, "abbe_number": 28, "onset_of_direct_absorption_at_1_per_μm_eV": 3.14, "onset_above_band_gap_eV": 0.04, "onset_of_direct_absorption_at_10_per_μm_eV": 4.8, "direct_absorption_at_589_nm_per_μm": 0, "efficiency_of_an_ideal_solar_cell_0.5_μm_thick_by_direct_absorption_percent": 2.8}, "structure": {"cell": {"a": 5.257, "b": 11.809, "c": 7.02}, "sites": [["U", "4c", 0, 0.0933, 0.25], ["P", "4c", 0, 0.8127, 0.25], ["O", "8f", 0, 0.1046, 0.5775], ["O", "8g", 0.2381, 0.7402, 0.25], ["Cl", "4c", 0, 0.5059, 0.25]], "relaxed_in": "r²SCAN+U (U = 1 eV on uranium)", "starting_structure": "a calculated one from the Open Quantum Materials Database"}, "ground_state": {"method": "r²SCAN+U", "program": "dft", "energy_above_hull_meV_per_atom": 0, "magnetic_order": "ferromagnetic", "kind_of_order_is_decided_in_this_method": false}, "notes_on_the_results": {"notes": ["Every transition is moved up by 1.49 eV, which makes the least direct gap 3.12 eV, as in HSE06. That is also its band gap, to within 0.02 eV.", "The transition across r²SCAN+U's least direct gap, at Γ, is weak: its Kane energy 2|p|²/m is 0.06 eV, as a mean over polarisations (0.16 along a, 0.00 along b and 0.02 along c). No transition at that point up to 3.0 eV higher has a mean Kane energy of 1 eV.", "Some polarisation reaches 1 per μm at 3.12 eV, and at 3.31 eV all of them do, a spread of 0.18 eV. By axis, it is first reached at 3.12 eV along a, 3.31 eV along b and 3.20 eV along c.", "Up to 10 eV, the mean ε₂, smoothed, has peaks of 0.38 at 3.5 eV, 0.82 at 4.9 eV, 2.2 at 6.5 eV and 1.8 at 7.6 eV.", "Sunlight (AM1.5G) offers 1.3 mA/cm² above the band gap of 3.11 eV, of which a film 500 nm thick on a mirror, with no reflection at its front, absorbs 1.1. With only the radiative loss of a perfect absorber with that gap, a film's efficiency would be 2.8%.", "In a magnet one shift for all transitions is crude, and those within an ion's own shell, which colour many such crystals, are missing. Its magnetic order, with its orbitals, has less symmetry than the given structure, and so adds to any difference between polarisations. Domains, or warmth, would average that part out. Local fields, which are strong in a molecule or a molecular ion, would lower the index most along its bonds, and can halve the birefringence. With uranium, spin–orbit coupling could lower the edge by anything from almost nothing to about 1.2 eV, depending on which states form it. If p, d or f levels of uranium form a band edge, spin–orbit coupling mixes them, which can brighten a weak or forbidden transition, though not one that parity forbids, and can shrink the spread between polarisations. r²SCAN+U misplaces the f levels of uranium, so the transitions from or to them are unreliable.", "The order of its spins splits polarisations that the given structure makes alike, so the spread of the onsets is unsure, and the birefringence may owe something to that order.", "The remaining notes are on the crystal's structure and ground state.", "The magnetic order is undecided, since the lowest states are too close to rank with confidence.", "The gap depends on the order: in r²SCAN+U and on the same k-points, another state, with opposed spins and no net moment, has a gap that is 0.14 eV wider.", "An order of the f orbitals strains the crystal by up to 1.1% and shifts atoms by up to 0.06 Å, which is averaged out in the structure that is given."]}, "run_times": {"this_property": ["HSE06 single point with band energies, 2 runs (14 atoms, 45 k-points, bands at 8 k-points, spin-polarised): 4.4 to 5.0 min each on 16 vCPUs (AMD EPYC).", "PBEsol+U single point, 3 runs (14 atoms, 12 k-points, spin-polarised): 9 to 93 s each on 4 vCPUs, summing to 2.1 min.", "PBEsol+U search for the lowest filling of the orbitals (14 atoms, 12 k-points, spin-polarised, light settings): 79 s on 4 vCPUs (AMD EPYC).", "r²SCAN+U single point with independent-particle optics, 2 runs (14 atoms, 192 k-points, spin-polarised): 63 s (1 k-point for the optics, 45 empty bands) and 11 min (70 empty bands) on 16 vCPUs (AMD EPYC).", "Together these used 6.0 vCPU-hours."]}}